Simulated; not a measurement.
{"step": "RuO3(OH)* + H* → RuO3* + H2O*", "face": "Ru(0001)", "about": "Part of a network of reactions for the thermal atomic layer deposition of Ru on itself. The slab was cut from the crystal at rev-vdW-DF2's lattice (a = 2.711, c = 4.276 Å), and is 6.4 Å thick, with its lowest 50% of atoms held. In rev-vdW-DF2's tests of this slab with Cl, CO and an adatom, a finer k-mesh than the energies' moved an energy of adsorption by up to 0.01 eV (0.5%), a wider cell (where the site was the same) by 0.01 eV (0.6%), and more held layers by 0.07 eV (3.3%), where the percentages are of those energies' mean size.", "method": "Plane-wave PAW DFT in our DFT code. rev-vdW-DF2 made the structures and vibrations, from starts that learned potentials proposed, and r²SCAN+rVV10, optB88-vdW and RPBE are single points on those structures. optB88-vdW is close kin to rev-vdW-DF2, so their agreement shows little, and RPBE has no dispersion, so it binds large fragments too weakly. A star marks what is adsorbed. Each fragment is alone in its cell on a clean face, where a film that grows is crowded and rough. Energies are electronic, with no zero-point energy unless they say so. The slab is Ru64, with its lowest 32 atoms held, in a cell of 1.02 nm² by 22.5 Å, with a dipole correction. Its k-mesh is 2×2 shifted for structures and 3×3 shifted for energies, which are extrapolated from a Gaussian smearing of 0.2 eV. Each energy had a search for lower electronic states. rev-vdW-DF2's also tested for a magnet, and the other methods have spin only where it found one. Wavenumbers are with the slab held still, so by the reduced mass the stretch of a bond to one of its atoms is too low, by up to about half where that atom is much the lighter. Reactants and products are each at their lowest found, and apart, from runs that aren't among those timed here. Atoms count as bonded within 1.22 times the sum of their covalent radii plus 0.1 Å, and hollows of different stacking aren't told apart.", "search": "The learned potential PET-MAD began 36 scans and 80 guesses with the bonds half made, and refined the lowest, which it also tried at 24 other places. Another learned potential climbed from 32 copies of the lowest tops. DFT tried 3 of the lowest paths, and a lower one may exist. Moves between sites and conformers are taken to be faster than the step. One calculator jumped between all these structures, which is the likely cause of any warning on its trajectory's energy.", "known_errors": ["Against 15 barriers of small molecules on Ru, Rh, Ir and NiAl, derived from measurements (three are those of functionals that match molecular beams, one of them RPBE), the mean absolute error was 0.41 eV (46% of the mean size) in rev-vdW-DF2, 0.50 (55%) in r²SCAN+rVV10, 0.35 (39%) in optB88-vdW and 0.16 (18%) in RPBE. On average rev-vdW-DF2 put the 7 from the gas 0.56 eV (77%) too low, the 5 splittings on the surface 0.29 eV (31%) too low and the 3 recombinations 0.28 eV (22%) too high. In rev-vdW-DF2, 29 differences between them of over 0.2 eV (0.87 on average) were 58% off, and 86% had the right sign. So rev-vdW-DF2 missed our pass mark (0.2 eV and 25%, with differences under 50% off and 85% right in sign). RPBE met it. Trends between faces are barely tested. No measured case had a halogen, a precursor or a large ligand, or was on Mo or a silicide.", "In all 26 whole reactions that were checked against tabulated enthalpies (of metal halides, carbonyls and RuO₄), all four methods put the way from the gaseous precursor to the film too far uphill, by a mean 1.6 to 1.9 eV a molecule (47% to 57% of the mean size). Their spread doesn't show this error, and how it's shared among the steps is unknown.", "A random 162 steps were searched again on PET-MAD alone, about three times as hard and from another seed. In rev-vdW-DF2 its top was over 0.1 eV lower (about 14% of a typical barrier) in 24, and that much higher in 11. Only 10 of the lower ones were converged saddles that lead to the products, and those were at most 0.5 eV lower.", "As a test of the program alone, VASP made r²SCAN+rVV10 single points on the same structures for 1099 steps of smaller fragments without spin. Its barriers differed from our DFT code's by a mean 0.004 eV (0.6% of their mean size), and by at most 0.03."], "outcome": "The top is a saddle that was converged on DFT's forces, with a negative curvature along its mode. DFT relaxations from its two sides gave the structures before and after it. Those could stop at 0.05 eV/Å, so either may be a shelf and no true minimum.", "top_above_the_reactants_eV": {"r²SCAN+rVV10": 1.79, "optB88-vdW": 1.56, "RPBE": 1.24}, "reaction_energy_eV": {"rev-vdW-DF2": 0.14, "r²SCAN+rVV10": 0.25, "optB88-vdW": 0.11, "RPBE": -0.41, "range": "0.66 eV, 290% of their mean size (0.14 eV without RPBE)", "signs": "differ, but only by RPBE's"}, "rates": {"about": "By transition-state theory, at kT/h over the highest in free energy of the top and the two sides, with no tunnelling, diffusion or count of equivalent paths. Where two fragments meet, a constant is per site, and is to be multiplied by both coverages. The adsorbate's atoms vibrate harmonically on a rigid slab, with imaginary modes and those under 50 cm⁻¹ raised to that, which understates the entropy of what is loosely bound.", "°C": [200, 300, 400], "forward": {"rev-vdW-DF2_zero_point_change_to_the_top_eV": -0.09, "rev-vdW-DF2_prefactor_over_the_top_at_300_°C_per_s": "1.4e+14", "log10_rate_constant_per_s": {"rev-vdW-DF2": [-1.8, 1.1, 3.1], "r²SCAN+rVV10": [-4.0, -0.7, 1.6], "optB88-vdW": [-1.6, 1.2, 3.2], "RPBE": [1.8, 4.1, 5.7], "range": [5.8, 4.8, 4.1], "range_without_RPBE": [2.4, 1.9, 1.6]}}, "backward": {"rev-vdW-DF2_zero_point_change_to_the_top_eV": -0.22, "rev-vdW-DF2_prefactor_over_the_top_at_300_°C_per_s": "1.4e+12", "log10_rate_constant_per_s": {"rev-vdW-DF2": [-0.9, 1.4, 3.1], "r²SCAN+rVV10": [-1.9, 0.6, 2.3], "optB88-vdW": [-1.0, 1.3, 3.0], "RPBE": [-3.2, -0.5, 1.5], "range": [2.3, 1.9, 1.6], "range_without_RPBE": [1.0, 0.8, 0.8]}}}, "in_rev-vdW-DF2": {"apart": {"RuO3(OH)*": "Ru to 3 Ru; O to 1 Ru; O to 2 Ru (×3)", "H*": "H to 3 Ru", "RuO3*": "Ru to 3 Ru; O to 1 Ru (×3)", "H2O*": "O to 1 Ru"}, "along_the_path": {"before": {"eV_against_the_top_on_the_structures_mesh": -0.89, "parting_Ru1–O2_Å": 2.19, "forming_O2–H7_Å": 2.51, "bonded": "Ru to 3 Ru; O to 1 Ru; O to 3 Ru; O to 2 Ru; H to 3 Ru"}, "top": {"eV_against_the_top_on_the_structures_mesh": 0.0, "parting_Ru1–O2_Å": 2.29, "forming_O2–H7_Å": 1.38, "bonded": "Ru to 3 Ru; O to 1 Ru; O to 3 Ru; O to 2 Ru; H to 1 Ru"}, "after": {"eV_against_the_top_on_the_structures_mesh": -1.22, "parting_Ru1–O2_Å": 3.41, "forming_O2–H7_Å": 1.01, "bonded": "Ru to 3 Ru; O to 1 Ru; O to 3 Ru; O to 2 Ru"}}, "at_the_top": {"bonds_to_the_slab_Å": {"Ru1–Ru(s)": [2.43, 2.76, 2.95], "O2–Ru(s)": [2.29], "O4–Ru(s)": [2.03, 2.1, 2.27], "O5–Ru(s)": [2.04, 2.08], "H7–Ru(s)": [1.97]}, "own_bonds_Å": {"Ru1–O2": 2.29, "O2–H3": 0.98, "Ru1–O4": 2.07, "Ru1–O5": 2.02, "Ru1–O6": 1.69}, "bader_charge_e": -1.47, "bader_charges_e": {"Ru1": 1.27, "O2": -1.04, "H3": 0.56, "O4": -0.92, "O5": -0.85, "O6": -0.62, "H7": 0.14}, "work_function_eV": {"clean": 5.3, "with_it": 5.4}, "d_band_centre_of_the_bonded_atoms_when_clean_eV": -1.46, "largest_move_of_a_slab_atom_Å": 0.11, "wavenumbers_cm-1": "1215i 72 93 132 146 178 202 243 266 286 298 354 408 419 448 471 641 756 895 1080 3549", "structure_Å": "Ru1 0.00 0.00 2.15; O2 0.47 2.25 2.19; H3 0.17 2.75 2.97; O4 1.79 -0.77 1.45; O5 -0.75 -1.81 1.66; O6 -0.96 0.38 3.49; H7 -0.63 2.26 1.35; Ru(s) 0.54 -1.75 0.08; Ru(s) -0.84 0.70 -0.02; Ru(s) 1.95 0.69 0.04; Ru(s) 0.61 3.03 0.04; Ru(s) 3.31 -1.71 0.05; Ru(s) -2.11 -1.71 0.09"}}, "run_times": ["a search for a fragment's poses with the learned potential PET-MAD (70 atoms): 196 s on 16 vCPUs (AMD EPYC).", "a search for a step's saddles with the learned potential PET-MAD (71 atoms): 2,545 s on 16 vCPUs (AMD EPYC).", "rev-vdW-DF2 search for a saddle and its ends in our DFT code, with the learned potential PET-MAD choosing the steps, 2 runs (71 atoms): 712 to 1,287 s each on 16 vCPUs (AMD EPYC).", "rev-vdW-DF2 relaxation of a slab in our DFT code (64 atoms): 29 s on 16 vCPUs (AMD EPYC).", "rev-vdW-DF2 single point on a slab in our DFT code, with a search for lower electronic states, 3 runs (64 to 71 atoms): 16 to 324 s each on 16 vCPUs (AMD EPYC).", "r²SCAN+rVV10 single point on a slab in our DFT code, with a search for lower electronic states, 2 runs (64 to 71 atoms): 130 to 197 s each on 16 vCPUs (AMD EPYC).", "optB88-vdW single point on a slab in our DFT code, with a search for lower electronic states, 2 runs (64 to 71 atoms): 32 to 66 s each on 16 vCPUs (AMD EPYC).", "RPBE single point on a slab in our DFT code, with a search for lower electronic states, 2 runs (64 to 71 atoms): 24 to 40 s each on 16 vCPUs (AMD EPYC).", "searches for saddles and their ends with a learned potential, and not DFT (71 atoms): 25 s on one shared H100.", "rev-vdW-DF2 force constants of an adsorbate by finite differences in our DFT code, 2 runs (71 atoms): 234 to 625 s each on 16 vCPUs (AMD EPYC, Intel Xeon)."]}